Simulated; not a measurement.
{"formula": "C4H4O4Pb", "space_group": "P2_1/c", "property": "refractive index and optical absorption", "method": {"name": "r²SCAN with spin–orbit coupling, by independent particles, with the shift that would give HSE06's gap without the coupling, and without excitons, local fields or phonons", "program": "dft", "known_error": "In our tests it missed 15 measured gaps of compounds of Tl, Pb or Bi by 0.4 eV on average, mostly too low, and eight refractive indices were 4% too high."}, "notes": ["Each transition is smeared by 0.1 eV, which limits how well an onset is placed.", "Local fields would lower the index and the absorption most for light polarised perpendicular to its layers. In our tests on four layered semiconductors, that index less the one within the layers was 0.2 to 0.6 too high, so a large birefringence may be half the real one, and a small one many times too small or of the wrong sign.", "The remaining notes are on the crystal's structure and ground state.", "The gap in r²SCAN+rVV10 is typically 20 to 30% too narrow, by our tests.", "With spin–orbit coupling a gap in r²SCAN+rVV10 is usually too narrow, so it needn't be nearer the real one than the gap without."], "structure": {"cell": {"a": 9.519, "b": 6.605, "c": 8.915, "beta": 105.86}, "sites": [["Pb", "4e", 0.0673, 0.2402, 0.3614], ["H", "4e", 0.3146, 0.6524, 0.1424], ["H", "4e", 0.3912, 0.0708, 0.0367], ["H", "4e", 0.4108, 0.6954, 0.0031], ["H", "4e", 0.4912, 0.5527, 0.7083], ["C", "4e", 0.1875, 0.73, 0.4266], ["C", "4e", 0.28, 0.0566, 0.2116], ["C", "4e", 0.3284, 0.7407, 0.5543], ["C", "4e", 0.3826, 0.5364, 0.6279], ["O", "4e", 0.0871, 0.641, 0.9245], ["O", "4e", 0.1426, 0.0462, 0.1428], ["O", "4e", 0.1722, 0.5988, 0.3199], ["O", "4e", 0.3277, 0.1426, 0.3402]], "relaxed_in": "r²SCAN+rVV10", "starting_structure": "a measured one from the Crystallography Open Database"}, "values": {"refractive_index_at_long_wavelengths": 1.82, "electronic_permittivity": 3.31, "refractive_index_at_589_nm": 1.86, "refractive_index_at_589_nm_by_polarisation": {"at 29° from c": 1.83, "along b": 1.83, "at 45° from a": 1.91}, "birefringence_at_long_wavelengths": 0.071, "birefringence_at_589_nm": 0.077, "abbe_number": 30, "onset_of_direct_absorption_at_1_per_μm_eV": 4.64, "onset_above_band_gap_eV": 0.21, "onset_of_direct_absorption_at_10_per_μm_eV": 5.0, "direct_absorption_at_589_nm_per_μm": 0, "efficiency_of_an_ideal_solar_cell_0.5_μm_thick_by_direct_absorption_percent": 0.0}, "ground_state": {"method": "r²SCAN+rVV10", "program": "dft", "energy_above_hull_meV_per_atom": 100, "magnetic_order": "none"}, "notes_on_the_results": {"notes": ["Every transition is moved up by 0.87 eV, which without the coupling would make the least direct gap 4.73 eV, as in HSE06. The coupling narrows r²SCAN's least direct gap by 0.28 eV, to 3.57 eV, which the shift makes 4.44 eV. It narrows r²SCAN's band gap by 0.28 eV, and the same change turns the 4.71 eV in HSE06 into 4.43 eV.", "Some polarisation reaches 1 per μm at 4.59 eV, and at 4.75 eV all of them do, a spread of 0.16 eV. The first polarisation lies nearly perpendicular to the bc plane and the last along b, 90° apart.", "Up to 11 eV, the mean ε₂, smoothed, has peaks of 2.6 at 5.5 eV, 3.3 at 7.5 eV, 3.3 at 8.2 eV and 2.6 at 9.0 eV.", "Without the coupling, by the same functional and shift, absorption would reach 1 per μm at 4.99 eV, which is 0.28 eV above its band gap of 4.71 eV; the spread between polarisations would be 0.21 eV; the index at 589 nm would be 1.83; the Abbe number would be 34.5; a film's efficiency would be 0.0%.", "The remaining notes are on the crystal's structure and ground state.", "Its volume ends 5% smaller than in the measured structure from which it began. The calculation leaves out thermal and zero-point expansion."]}, "run_times": {"this_property": ["r²SCAN single point, 2 runs (52 atoms): 10 s (18 k-points) and 19 s (72 k-points) on 16 vCPUs (AMD EPYC).", "r²SCAN single point with band energies, 2 runs (52 atoms, 18 k-points): 11 s (bands at 10 k-points) and 33 s (bands at 73 k-points) on 16 vCPUs (AMD EPYC).", "HSE06 single point with band energies (52 atoms, 12 k-points, bands at 6 k-points): 48 s on 16 vCPUs (AMD EPYC).", "r²SCAN+SOC single point with band energies (52 atoms, 18 k-points, with a search for the band edges over many further k-points): 64 s on 16 vCPUs (Intel Xeon).", "r²SCAN+SOC single point with independent-particle optics (52 atoms, 50 k-points, 400-point k-mesh for the optics, 258 empty bands): 65 min on 32 vCPUs (AMD EPYC).", "r²SCAN single point with independent-particle optics, 2 runs (52 atoms, 129 empty bands): 5.4 min (50 k-points, 400-point k-mesh for the optics) and 8.2 min (36 k-points) on 16 vCPUs (AMD EPYC).", "Together these used 39 vCPU-hours."]}}